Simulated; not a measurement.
{"formula": "Co5Ir", "space_group": "Amm2", "property": "phonon-limited electrical resistivity", "method": {"name": "Harmonic phonons and their coupling to each spin's electrons by linear response in PBEsol, without spin–orbit coupling, and then the Boltzmann equation with the spins held in the ground state's order, whose result our own script scales to the converged plasma energies", "program": "dft", "known_error": "It leaves out magnons and disorder of the spins, and in our tests it gave 0.24 to 0.79 times the measured resistivities of seven magnets that are ordered at 300 K, and Fe's current a polarisation of 21%, against 77% measured in a film (arXiv:2412.20531)."}, "notes": ["Co and Ir are ordered here on sites with like surroundings, over which a real sample may mix them at random. The resistivity is the ordered model's. Scattering by disorder is left out, and can far outweigh the phonons', so the disordered alloy's may be many times higher.", "The mesh of phonons stands for a supercell 12 Å wide.", "The resistivity that is given without an axis is the inverse of the conductivity's mean over directions, any mean free path is a mean too, and each plasma energy a root mean square.", "Magnons and disorder of the spins are left out. They add to the resistivity and mix the two spins' currents, the more so the nearer the ordering temperature is, which isn't calculated here. Spin–orbit coupling, which mixes the spins, is left out too, and may matter with Ir.", "A magnet's phonons are interpolated plainly, with no correction from the mesh for the Fermi surface, which can put λ a fifth or more off.", "These numbers are for spins that are held in order, which can itself make directions differ. If the real crystal orders only below 300 K, or not at all, then at 300 K its current isn't polarised, and any disordered moments may scatter more than the phonons do.", "It's in PBEsol since we don't run r²SCAN's linear response on magnets.", "The remaining notes are on the crystal's structure and ground state.", "r²SCAN puts the magnetic metals Cr, Fe and Co too low in energy beside many of their compounds, so one that has been made can seem unstable, most of all where that element is among its competing phases.", "r²SCAN can give a metal moments that are too large, or that the real one lacks, and can choose the wrong order."], "caution": "Some of these results are doubtful; see the notes after them.", "structure": {"cell": {"a": 4.085, "b": 2.585, "c": 12.999}, "sites": [["Co", "2a", 0, 0, 0], ["Co", "2a", 0, 0, 0.3243], ["Co", "2a", 0, 0, 0.6624], ["Co", "2b", 0.5, 0, 0.2073], ["Co", "2b", 0.5, 0, 0.5503], ["Ir", "2b", 0.5, 0, 0.8796]], "relaxed_in": "r²SCAN", "starting_structure": "a calculated one from the Alexandria database"}, "values": {"resistivity_300K_microohm_cm": 19, "resistivity_by_axis_300K_microohm_cm": {"a": 21, "b": 16, "c": 20}, "current_weighted_mean_free_path_300K_nm": 4.9, "currents_spin_polarisation_towards_the_majority_percent": 15, "largest_size_of_that_polarisation_along_any_direction_percent": 38, "carriers_by_spin": {"majority": {"plasma_energy_eV": 3.6, "states_at_fermi_level_per_eV_per_atom": 0.51, "electron_phonon_coupling_lambda": 0.35, "transport_electron_phonon_coupling": 0.4}, "minority": {"plasma_energy_eV": 3.6, "states_at_fermi_level_per_eV_per_atom": 0.63, "electron_phonon_coupling_lambda": 0.51, "transport_electron_phonon_coupling": 0.54}}}, "ground_state": {"method": "r²SCAN", "program": "dft", "energy_above_hull_meV_per_atom": 37, "magnetic_order": "ferromagnetic"}, "notes_on_the_results": {"notes": ["The values aren't for the structure given, but for the one to which it relaxes again in PBEsol, where its volume is 3.0% smaller. The moments within its atoms' spheres are 21% below the ground state's, and its net moment is 7.86 μB per formula unit, against the ground state's 9.63.", "The current is shared between the spins by Ziman's formula, as if only phonons scattered, and no collision flipped a spin. Its polarisation is then +15% in the mean over directions, and runs from −20% to +38% with the direction.", "Any mean free path isn't scaled to the converged plasma energies, and its convergence wasn't checked. With an eighth of the points on the mesh for the Fermi surface, the resistivity differs by up to 8%. For any spin that carries much of the current, the full mesh's density of states is within 3% of the converged one. The phonons' own mesh wasn't refined. At q = (0.5, 0, 0), q = (0.5, 0, 1) and q = (0.5, 0.5, 0.5) in the reciprocal axes of the cell that is given, where a distortion would double the primitive cell, the phonons are merely interpolated, so an instability there could be missed.", "The remaining notes are on the crystal's structure and ground state.", "Another structure of this formula, one from Alexandria in space group P-62m, lies 19 meV per atom below the crystal."]}, "run_times": {"this_property": ["PBEsol single point, 2 runs (6 atoms, spin-polarised): 11 s (120 k-points) and 34 s (1,280 k-points) on 4 vCPUs (Intel Xeon).", "PBEsol relaxation (6 atoms, 560 k-points, spin-polarised, 6 steps): 51 s on 4 vCPUs (Intel Xeon).", "PBEsol DFPT electron–phonon coupling with its ground state and Boltzmann resistivity (6 atoms, 972 k-points, 36-point q-mesh, 18,432-point fine k- and q-mesh, spin-polarised): 3.3 h on 60 vCPUs (AMD EPYC).", "Together these used 196 vCPU-hours."]}}